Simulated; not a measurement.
{"formula": "KNaAs3", "space_group": "Fmmm", "property": "relaxed structure and formation energy", "method": {"name": "r²SCAN+rVV10", "program": "dft"}, "notes": ["A learned potential took the relaxation's first steps, and DFT finished it. No distortion of lower symmetry was looked for, except any that an order of spins or orbitals brings, so the crystal may be unstable against one.", "The hull is built from a list of measured and predicted phases of these elements, in the same method. Most of those were relaxed by a learned potential and then loosely by DFT, which in a few left the potential's cell as it was.", "A label such as As1 counts that element's sites, in the structure's order.", "The formation energy is relative to bcc K, bcc Na and grey As.", "Our list of phases has no other structure of this formula, so none was compared."], "caution": "Some of these results are doubtful; see the notes after them.", "values": {"formation_energy_eV_per_atom": -0.465, "energy_above_hull_meV_per_atom": 23, "cohesive_energy_eV_per_atom": 2.71, "band_gap_eV": 0.14, "gap_is_direct": false, "least_direct_gap_eV": 0.41, "density_g_per_cm3": 3.54, "volume_Å3_per_atom": 26.94, "magnetic_order": "none", "dimensions_of_bonding": 3, "is_polar": false, "nearest_neighbours_Å": {"As–As": 2.39, "Na–As": 3.11, "K–As": 3.43}, "neighbours": {"K": "10 As (4 at 3.43, 4 at 3.46 and 2 at 3.48 Å)", "Na": "8 As (4 at 3.11 and 4 at 3.32 Å)", "As1": "2 As at 2.40 Å (117° apart), 4 Na at 3.32 Å and 2 K at 3.48 Å", "As2": "2 As at 2.39 and 2.40 Å (122° apart), 2 Na at 3.11 Å and 4 K (2 at 3.43 and 2 at 3.46 Å)"}, "shortest_distances_of_other_pairs_Å": {"K–Na": 3.94}, "lowest_mixture_of_other_formulas": [{"formula": "K3As7", "space_group": "Pbca", "share_of_atoms": 0.4, "formation_energy_eV_per_atom": -0.446, "structure_is_from": "the Materials Project"}, {"formula": "NaAs", "space_group": "P2_1/c", "share_of_atoms": 0.4, "formation_energy_eV_per_atom": -0.509, "structure_is_from": "the Materials Project"}, {"formula": "K2As3", "space_group": "Fmmm", "share_of_atoms": 0.2, "formation_energy_eV_per_atom": -0.531, "structure_is_by_analogy": true}], "energy_above_that_mixture_meV_per_atom": 23}, "structure": {"cell": {"a": 8.908, "b": 9.316, "c": 12.985}, "sites": [["K", "8h", 0, 0.2346, 0], ["Na", "8f", 0.25, 0.25, 0.25], ["As", "8i", 0, 0, 0.3112], ["As", "16n", 0.2299, 0, 0.408]], "relaxed_in": "r²SCAN+rVV10", "before_relaxation": {"source": "a calculated one from the Open Quantum Materials Database", "space_group": "Fmmm", "cell": {"a": 8.89, "b": 9.531, "c": 13.17}, "sites": [["K", "8h", 0, 0.2404, 0], ["Na", "8f", 0.25, 0.25, 0.25], ["As", "8i", 0, 0, 0.311], ["As", "16n", 0.2346, 0, 0.4077]]}}, "notes_on_the_results": {"notes": ["With a gap as narrow as this crystal's, r²SCAN+rVV10 can put the wrong valley lowest, as it does in Ge.", "Through its 8 As, Na shares faces with 2 Na, edges with 2 Na, and corners with 4 Na. That count leaves out K.", "The relaxed crystal is itself among the listed phases, one from OQMD.", "No moments survive from a start with parallel spins.", "The band gap is indirect, from the zone-boundary point k = (1, 0, 0) to the zone-boundary point k = (0, 1, 0). The least direct gap lies at Γ. Here k is in the reciprocal axes of the conventional cell.", "In r²SCAN+rVV10, a gap as narrow as this crystal's is often half the real one, or less."], "on_the_method": {"known_error": "On compounds with a large volume per atom in our tests, it missed measured formation enthalpies by 0.06 eV per atom and volumes by 1.7% on average. Its competing phases and elements may have used any of our builds. Put on one zero, their energies agreed within 0.13 meV per atom in nine of ten, but about one magnetic run in fifty ended in another state."}}, "run_times": {"relaxation_and_ground_state": ["The learned potential PET-MAD, first guess at the structure, which DFT may not use (10 atoms): 11 s on 4 vCPUs (Intel Xeon).", "r²SCAN+rVV10 single point, 4 runs (10 atoms): from 11 s (4×4×4 k-mesh, light settings) to 19 s (4×4×4 k-mesh, spin-polarised, light settings) on 4 vCPUs (Intel Xeon), summing to 63 s.", "r²SCAN+rVV10 relaxation (10 atoms, 128 k-points, 5 steps): 10 s on 16 vCPUs (Intel Xeon).", "r²SCAN+rVV10 single point with band energies (10 atoms, 96 k-points, bands at 95 k-points): 8 s on 16 vCPUs (Intel Xeon).", "r²SCAN+rVV10 single point with band energies (10 atoms, 96 k-points, bands at 12 k-points): 18 s on 4 vCPUs (Intel Xeon).", "Together these used 11 vCPU-minutes."]}}